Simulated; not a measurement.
{"formula": "La2Ni4Ge3Si", "space_group": "P-4m2", "property": "electric field gradients and quadrupole couplings", "method": {"name": "r²SCAN", "program": "our DFT code", "known_error": "In our tests on 74 crystals, 83 quadrupole couplings of various elements lay typically 10% from the measured ones, and within 25% four times in five, though small ones can be far off."}, "notes": ["The gradients are for atoms at rest. Vzz is the tensor's principal value of largest size. A coupling is the size of eQVzz/h, for the isotope's tabulated quadrupole moment Q (Stone, IAEA, INDC(NDS)-0833, 2021). A site's number counts its element's sites in the structure's order."], "caution": "Some of these results are doubtful; see the notes after them.", "structure": {"cell": {"a": 4.151, "c": 9.759}, "sites": [["La", "2g", 0, 0.5, 0.2519], ["Ni", "1a", 0, 0, 0], ["Ni", "1b", 0.5, 0.5, 0], ["Ni", "2g", 0, 0.5, 0.6186], ["Ge", "1c", 0.5, 0.5, 0.5], ["Ge", "2g", 0, 0.5, 0.874], ["Si", "1d", 0, 0, 0.5]], "relaxed_in": "r²SCAN", "starting_structure": "a calculated one from the Alexandria database"}, "values": {"sites": {"La": {"Vzz_1e21_V_per_m2": 3.28, "asymmetry": 0.25, "Vzz_axis": "along c", "isotope": "139La", "quadrupole_coupling_size_MHz": 16.3, "highest_NQR_line_MHz": 3.48}, "Ni1": {"Vzz_1e21_V_per_m2": -0.05, "asymmetry": 0.0, "isotope": "61Ni", "quadrupole_coupling_size_MHz": 0.211, "highest_NQR_line_MHz": 0.106}, "Ni2": {"Vzz_1e21_V_per_m2": 0.06, "asymmetry": 0.0, "isotope": "61Ni", "quadrupole_coupling_size_MHz": 0.252, "highest_NQR_line_MHz": 0.126}, "Ni3": {"Vzz_1e21_V_per_m2": -1.33, "asymmetry": 0.04, "isotope": "61Ni", "quadrupole_coupling_size_MHz": 5.2, "highest_NQR_line_MHz": 2.6}, "Ge1": {"Vzz_1e21_V_per_m2": -10.5, "asymmetry": 0.0, "isotope": "73Ge", "quadrupole_coupling_size_MHz": 49.6, "highest_NQR_line_MHz": 8.26}, "Ge2": {"Vzz_1e21_V_per_m2": 2.24, "asymmetry": 0.02, "isotope": "73Ge", "quadrupole_coupling_size_MHz": 10.6, "highest_NQR_line_MHz": 1.77}, "Si": {"Vzz_1e21_V_per_m2": -3.97, "asymmetry": 0.0}}}, "ground_state": {"method": "r²SCAN", "program": "our DFT code", "energy_above_hull_meV_per_atom": 18, "magnetic_order": "none"}, "notes_on_the_results": {"notes": ["The gradient at Ni1, Ni2 and Ni3 is less sure than the known error says. In our repeats of gradients over 0.3 × 10²¹ V/m² that passed our other checks, our DFT code's and VASP's sizes differed by over a quarter at 17 of 48 sites of Ni and 12 of 44 of Ir, against 4% of all others.", "At Ni1, Ni2, Ni3, Ge1, Ge2 and Si, a coarser mesh of k-points may change the gradient by up to a quarter, or by 0.04 × 10²¹ V/m² where it is small."]}, "run_times": {"this_property": ["Our DFT code, r²SCAN single point with electric field gradients, 2 runs (10 atoms): 20 s (1,152 k-points) and 41 s (2,352 k-points) on 16 vCPUs (AMD EPYC)."]}}